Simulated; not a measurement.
{"formula": "Fr3Lu(PO4)2", "space_group": "P-3m1", "property": "point defect", "of": {"defect": "F on O's site", "site": ["O", "2d", "1/3", "2/3", 0.8714]}, "method": {"name": "r²SCAN supercell at one k-point, searched from several starting structures in PBEsol, corrected for its size, and set against HSE06's band edges", "program": "VASP 6.6.1, with our DFT code for the band edges and the permittivity, and pydefect 0.10.1 for the correction", "known_error": "Twenty donors' levels were 0.15 eV from measured ones on average, but the seven deeper than 0.1 eV were 0.4 off and the worst 1.4; formation energies were 0.5 eV off for Schottky and Frenkel pairs, nearly all in halides, and a like calculation of neutral oxygen vacancies was 0.8 eV off."}, "notes": ["Charges from +1 to −1 were calculated, in a supercell of 56 atoms whose images lie 10.5 Å apart. There, at one mean-value k-point, away from Γ, VASP relaxed twelve defect structures with PBEsol, and then, with r²SCAN, the best at each charge that the defect held. A relaxation stops, often at its first step in the second functional, once it is predicted to gain under 4 meV more in the first or 8 meV in the second, and that gain is counted. One that runs out of steps may have up to 50 meV left. The size correction (after Kumagai and Oba) uses a static permittivity of 9.5 to 11.4 by axis. Of two sites it is on the one that is lowest at a charge of +1, by 0.37 eV in PBEsol. Its other charges were started only there, and on another site its levels may differ.", "The remaining notes are on the crystal's structure and ground state.", "Nearly all the compounds of Fr from which the hull is built are copies of like elements' compounds, so a missing competing phase is likelier than usual.", "The gap in r²SCAN is typically 20 to 30% too narrow, by our tests."], "caution": "Some of these results are doubtful; see the notes after them.", "values": {"host_band_gap_eV": 6.08, "stable_charges": [1, -1], "transition_levels": [{"charges": "+1/-1", "above_valence_band_eV": 4.17, "below_conduction_band_eV": 1.91}], "formation_energy_with_fermi_level_at_valence_band_top_eV": {"+1": -2.53, "0": 2.04, "-1": 5.8}, "formation_energy_with_fermi_level_in_mid_gap_eV": 0.51, "growth_for_these_energies": {"favours_the_defect": "most", "chemical_potentials_from_elements_at_0_K_eV": {"F": -4.33, "O": -3.59}, "in_equilibrium_with": ["solid FrLuP₂O₇ (structure by analogy)", "solid Fr₃P₇ (structure by analogy)", "solid Fr₃LuF₆ (structure by analogy)", "solid Fr₂PO₃F (structure by analogy)"]}, "capture_of_a_carrier": {"charge_before": -1, "captures": "hole", "zero_phonon_line_eV": 3.76, "relaxation_energy_eV": 1.44, "mean_phonon_energy_meV": 76, "huang_rhys_factor": 19.1, "classical_barrier_to_nonradiative_capture_eV": 0.93, "emission_peak_if_radiative_eV": 2.32, "emission_width_at_300_K_eV": 0.82}}, "structure": {"cell": {"a": 5.768, "c": 8.76}, "sites": [["Fr", "1a", 0, 0, 0], ["Fr", "2d", "1/3", "2/3", 0.2264], ["Lu", "1b", 0, 0, 0.5], ["P", "2d", "1/3", "2/3", 0.6967], ["O", "2d", "1/3", "2/3", 0.8714], ["O", "6i", 0.1865, 0.8135, 0.6382]], "relaxed_in": "r²SCAN", "starting_structure": "a guess, made by putting other elements into a known structure and scaling its cell"}, "ground_state": {"method": "r²SCAN", "program": "our DFT code", "energy_above_hull_meV_per_atom": 0, "magnetic_order": "none"}, "notes_on_the_results": {"notes": ["Aligned by the mean electrostatic potential, HSE06's valence-band top lies 0.81 eV below r²SCAN's, and its conduction-band bottom 0.09 eV above r²SCAN's, whose gap is 5.17 eV with the supercell's settings. These values leave out spin–orbit coupling, which hardly changes the ground state's gap. Unless it is said below, a deep level stays put while those edges move, so its depth changes by that edge's shift.", "The level (+1/−1) takes more than one electron at once (negative U), and there the charge 0 lies 0.40 eV higher.", "At a charge of +1, it has 1 P at 1.63 Å, where O had 1 P at 1.53 Å. At a charge of −1, it has 4 Fr at 2.77 to 3.01 Å and 3 O at 3.18 Å, where O had 1 P at 1.53 Å and 3 O at 2.51 Å (of which 1 P is now 3.45 Å away), and lies 0.9 Å off the site, and one P atom has moved 1.1 Å away from the defect's site.", "At a charge of −1 the defect can capture a hole from the valence-band top, which frees 3.76 eV. The atoms then move, by 3.9 amu^½ Å in mass-weighted distance, and give 1.44 eV to phonons, so the emission peaks at 2.32 eV. Of that relaxation, 0.40 eV is the correction for the cell's size, mostly for the ions' polarisation beyond it. The motion and its forces are only those within the cell. By the forces that set off that motion, the phonons' mean energy is 76 meV, and so the Huang–Rhys factor is 19. That makes the band 0.78 eV wide at half its height in the cold, and 0.82 eV at 300 K. The two states' parabolas cross 0.93 eV up, which is the classical barrier to capture without light. Any error in HSE06's gap passes into these energies. This capture is at the level (0/−1), 3.76 eV above the valence-band top and 2.32 eV below the conduction-band bottom. That isn't among the levels above, since the state at a charge of 0 misses being stable by 0.40 eV where it comes nearest. In that state, with one unpaired electron and 92% of the atoms' spin on one P and three O, it has 4 Fr at 2.83 to 3.04 Å, 3 O at 3.08 Å and 1 P at 3.09 Å, where O had 1 P at 1.53 Å and 3 O at 2.51 Å, and lies 0.7 Å off the site, and one P atom has moved 0.9 Å away from the defect's site. Stiff modes rule the phonons' mean energy, so the Huang–Rhys factor is a lower bound. The hole is taken from its band's edge, though by this method it first traps itself in this crystal, by 0.91 eV, which would lower the zero-phonon line by as much. In our tests in GaN, this method's emission peaks were 0.15 to 0.9 eV too low.", "F₂ and O₂ are taken as no richer than at 1000 K and 1 bar, and all else is at 0 K. With the Fermi level less than 2.53 eV above the valence-band top, or less than 0.28 eV below the conduction-band bottom, its energy is below zero, so it would form until it had pushed the Fermi level back.", "Only the nearest neighbours are listed, so longer bonds may be left out. HSE06 often makes so wide a gap too narrow, by a few tenths of an eV or, in the widest, by over 2 eV, so levels may lie further from one edge or both than is given, and one just inside the true gap may be missed. The edges' error also passes into the formation energies of charged states, and of those with a shallow or localised carrier."]}, "run_times": {"this_property": ["Our DFT code, r²SCAN single point (14 atoms, 48 k-points): 12 s on 4 vCPUs (Intel Xeon).", "Our DFT code, HSE06 single point with band energies (14 atoms, 36 k-points, bands at 2 k-points): 2.6 min on 16 vCPUs (Intel Xeon).", "Our DFT code, r²SCAN single point with band energies (14 atoms, 100 k-points, bands at 4 k-points): 16 s on 4 vCPUs (Intel Xeon).", "Our DFT code, r²SCAN DFPT Γ-point phonons, permittivity and Born charges with their ground state (14 atoms, 48 k-points, 4×4×4 k-mesh for the field's response in a reduced basis): 3.2 min on 16 vCPUs (AMD EPYC).", "pydefect, finite-size charge corrections, 12 runs: 2 s each on 4 vCPUs (Intel Xeon), summing to 24 s.", "Its runs, timed or not, include those on the perfect crystal, and any on an element, but not those behind its hull of competing phases."]}}